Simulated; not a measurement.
{"formula": "In(OH)3", "space_group": "R-3", "property": "an insulator's quasiparticle gap, as photoemission measures it", "method": {"name": "G₀W₀, starting from the crystal as relaxed in r²SCAN", "program": "dft", "settings": {"start": "HSE06"}, "as_run": ["G₀W₀ from HSE06, by the DFT code, on the structure that r²SCAN relaxed in the DFT code, with the screening's full dependence on frequency and without spin–orbit coupling or phonons."], "by_quantity": ["band gap, least direct gap: G₀W₀ from HSE06"], "in_general": "One step of many-body perturbation theory corrects a starting functional's band edges for screened exchange and correlation. Excitons, phonons and spin–orbit coupling, which usually lower absorption edges, are left out. Started from r²SCAN it averaged 0.1 eV above 24 simple solids' measured gaps, and started from HSE06 0.3, scattering by 0.2. From r²SCAN, shallow filled d levels left gaps too narrow, by 1.4 eV in CuCl and 0.5 in ZnO, probably partly because our basis is incomplete. The DFT code calculates the quasiparticle levels. Our own scripts extrapolate them in plane waves and k-points, interpolate the corrections onto the crystal's denser bands, and for heavy atoms may estimate spin–orbit coupling from its effect in r²SCAN.", "caveats": ["The real crystal is cubic, with each H in one of two places at random. This is an ordered model of it."]}, "notes": ["G₀W₀ from HSE06, by the DFT code, on the structure that r²SCAN relaxed in the DFT code, with the screening's full dependence on frequency and without spin–orbit coupling or phonons."], "structure": {"cell": {"a": 11.324, "c": 6.859}, "sites": [["In", "3a", 0, 0, 0], ["In", "9e", 0.5, 0, 0], ["O", "18f", 0.0074, 0.1629, 0.1759], ["O", "18f", 0.0528, 0.2732, 0.6037], ["H", "18f", 0.0235, 0.5992, 0.6505], ["H", "18f", 0.0734, 0.8807, 0.7382]], "relaxed_in": "r²SCAN", "starting_structure": "a calculated one from the Materials Project"}, "values": {"band_gap_by_G₀W₀_from_HSE06_in_eV": 6.13, "least_direct_gap_by_G₀W₀_from_HSE06_in_eV": 6.28, "excess_of_the_least_direct_gap_over_the_band_gap_by_G₀W₀_from_HSE06_in_eV": 0.14}, "notes_on_the_results": {"notes": ["Band gap by G₀W₀: 6.13 eV, indirect, from the zone-boundary point k = (0, 1, 0.5) to Γ. The least direct gap is 6.28 eV, at Γ. Here k is in the reciprocal axes of the conventional cell.", "In HSE06, G₀W₀'s two edge states lie 4.63 eV apart. With bare exact exchange in place of HSE06's exchange and correlation they would lie 12.8 eV apart, so screening takes back 6.6 eV. The quasiparticles' weights Z are 0.81 at the top and 0.87 at the bottom.", "Convergence: 32 k-points, with the screening and the empty bands cut off at 100 eV, give an unconverged 5.66 eV. Extrapolating the mesh, from 8 and 32 points, changes that by −0.02 eV. Extrapolating the basis, by runs with harder PAW files and cutoffs of up to 260 eV on a coarser mesh, from r²SCAN, and by a remainder that is fitted to higher cutoffs in small cells, changes it by +0.49 eV. The numerical error is about ±0.08 eV, mostly from the basis.", "Spin–orbit coupling changes r²SCAN's gap by under 0.02 eV."], "on_the_method": {"caveats": ["The numerical error is about ±0.08 eV, mostly from the basis."], "uncertainty_of_the_calculation": {"band gap": "0.08 eV"}}}, "run_times": {"this_calculation": ["G₀W₀@HSE06 quasiparticle energies with their ground state (28 atoms, 2×2×2 k-mesh, 645 bands, 100 eV screening cutoff): 40 s on 4 vCPUs (AMD EPYC).", "G₀W₀@HSE06 quasiparticle energies with their ground state (28 atoms, 32 k-points, 645 bands, 100 eV screening cutoff): 35 s on 16 vCPUs (AMD EPYC).", "G₀W₀@r²SCAN quasiparticle energies with their ground state, 3 runs (28 atoms, 2 k-points): from 12 s (645 bands, 100 eV screening cutoff) to 27 s (1,306 bands, 165 eV screening cutoff) on 4 vCPUs (AMD EPYC), summing to 54 s.", "G₀W₀@r²SCAN quasiparticle energies with their ground state (28 atoms, 2 k-points, 2,501 bands, 260 eV screening cutoff): 42 s on 16 vCPUs (Intel Xeon).", "r²SCAN single point with band energies (28 atoms, 32 k-points, bands at 6 k-points): 7 s on 4 vCPUs (AMD EPYC).", "r²SCAN+SOC single point with band energies (28 atoms, 32 k-points, with a search for the band edges over many further k-points): 9 s on 16 vCPUs (AMD EPYC).", "Together these used 30 vCPU-minutes."]}}